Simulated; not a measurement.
{"formula": "Ca3AgSn2", "space_group": "Pnma", "property": "plasma frequency and Fermi velocity", "method": {"name": "r²SCAN", "program": "The DFT code and BoltzTraP2 26.3.1", "known_error": "In our tests on 28 metals, its plasma frequencies missed the measured ones by 13% in the median and were mostly too high, most of all in the magnets Fe and FeSn, at 1.7 and 2.6 times the measured."}, "notes": ["BoltzTraP2 interpolated the bands from 405 irreducible k-points. The sums over the Fermi surface are at 300 K, without spin–orbit coupling. The plasma frequency is Drude's, unscreened. All electrons are taken to have one mean free path λ, which isn't calculated. Correlations that make electrons heavier are left out."], "structure": {"cell": {"a": 12.622, "b": 4.833, "c": 11.202}, "sites": [["Ca", "4c", 0.0471, 0.25, 0.1264], ["Ca", "4c", 0.2224, 0.25, 0.8143], ["Ca", "4c", 0.3611, 0.25, 0.0812], ["Ag", "4c", 0.1108, 0.25, 0.4026], ["Sn", "4c", 0.3123, 0.25, 0.5138], ["Sn", "4c", 0.4881, 0.25, 0.8252]], "relaxed_in": "r²SCAN", "starting_structure": "a calculated one from the Alexandria database"}, "values": {"plasma_frequency_eV": 1.67, "rms_fermi_velocity_1e5_m_per_s": 2.85, "resistivity_times_mean_free_path_1e-16_ohm_m2": 52.8, "lowest_plasma_frequency_eV": 1.18, "highest_plasma_frequency_eV": 2.32, "resistivity_times_mean_free_path_along_best_axis_1e-16_ohm_m2": 28.9, "resistivity_times_mean_free_path_along_worst_axis_1e-16_ohm_m2": 92.7}, "ground_state": {"method": "r²SCAN", "program": "dft", "energy_above_hull_meV_per_atom": 38, "magnetic_order": "none"}, "notes_on_the_results": {"notes": ["The plasma frequency is 2.32 eV along b, 1.25 along c and 1.18 along a, with a root mean square of 1.67. On their own k-mesh, these sums have 0.37 states per eV and atom at the Fermi level.", "The resistivity times λ is 28.9 × 10⁻¹⁶ Ω m² along b, 87.3 along c and 92.7 along a, with a harmonic mean of 52.8."]}, "run_times": {"this_property": ["r²SCAN single point with band energies, 7 runs (24 atoms, 72 k-points): from 59 s (bands at 32 k-points) to 3.3 min (bands at 320 k-points) on 16 vCPUs, summing to 15 min.", "BoltzTraP2, band interpolation and Boltzmann transport, 4 runs (24 atoms, 10 bands): from 2 s (159 irreducible k-points) to 4 s (405 irreducible k-points) on 4 vCPUs (AMD EPYC), summing to 12 s.", "Together these used 4.0 vCPU-hours."]}}